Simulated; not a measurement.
{"formula": "Fe5NiIr4", "space_group": "P4/mmm", "property": "Mössbauer parameters", "of": {"nucleus": "193Ir"}, "method": {"name": "r²SCAN", "program": "dft", "known_error": "These runs use the DFT code's usual PAW data, as the ground state did."}, "notes": ["The hyperfine field rests on the calculated magnetic order, leaves out its orbital and dipolar parts, which can be as large, and isn't given as a value. It has hardly been tested at this nucleus, and may be several times off.", "Spin–orbit coupling is left out, which can move the gradients at and beside Ir. In our tests it moved some heavy elements' by next to nothing, and Bi's in Bi₂Se₃ by over half.", "The gradients are those of the magnetic state, whose order, uneven filling of the orbitals or slight distortion can give a site a gradient or an asymmetry that the structure's symmetry forbids.", "The remaining notes are on the crystal's structure and ground state.", "r²SCAN puts the magnetic metals Cr, Fe and Co too low in energy beside many of their compounds, so one that has been made can seem unstable, most of all where that element is among its competing phases.", "r²SCAN can give a metal moments that are too large, or that the real one lacks, and can choose the wrong order."], "caution": "The crystal's structure or ground state is in some doubt; see the notes after the results.", "structure": {"cell": {"a": 2.829, "c": 16.244}, "sites": [["Fe", "1a", 0, 0, 0], ["Fe", "2g", 0, 0, 0.2056], ["Fe", "2g", 0, 0, 0.4094], ["Ni", "1d", 0.5, 0.5, 0.5], ["Ir", "2h", 0.5, 0.5, 0.1031], ["Ir", "2h", 0.5, 0.5, 0.3098]], "relaxed_in": "r²SCAN", "starting_structure": "a calculated one from the Alexandria database"}, "values": {"sites": {"Ir1": {"isomer_shift_mm_per_s": 0.38, "quadrupole_splitting_mm_per_s": 1.99, "Vzz_1e21_V_per_m2": 12.3, "asymmetry": 0.56, "Vzz_axis": "along c", "contact_hyperfine_field_T": null}, "Ir2": {"isomer_shift_mm_per_s": 0.45, "quadrupole_splitting_mm_per_s": 1.8, "Vzz_1e21_V_per_m2": 11.3, "asymmetry": 0.43, "Vzz_axis": "along c", "contact_hyperfine_field_T": null}}, "mean_isomer_shift_mm_per_s": 0.42}, "ground_state": {"method": "r²SCAN", "program": "dft", "energy_above_hull_meV_per_atom": 32, "magnetic_order": "antiferromagnetic"}, "notes_on_the_results": {"notes": ["The parameters are for atoms at rest. Velocities are for the γ ray of 73 keV. The splitting has the sign of eQVzz, for the ground level's tabulated quadrupole moment Q of +751 mb (Stone, IAEA, INDC(NDS)-0833, 2021). A site's number counts its element's sites in the structure's order.", "At Ir1 the calculation gives a contact hyperfine field of zero.", "At Ir2 the calculation gives a contact hyperfine field of zero.", "By Löwdin's projections in the DFT code, Ir1's d orbitals hold 8.12 electrons, and dxy + dx²−y² − (dxz + dyz)/2 − dz² is −0.08, with z along the axis of Vzz; Ir2's d orbitals hold 8.12 electrons, and dxy + dx²−y² − (dxz + dyz)/2 − dz² is −0.07, with z along the axis of Vzz. These counts move charge from anions to cations, so they compare only between sites with like neighbours, and to about 0.03 electron. A positive imbalance makes Vzz more positive, but uneven p orbitals, which aren't counted, often outweigh it.", "The isomer shift is against Ir metal, from the density at the nucleus by a straight line that is fitted to the measured shifts of 7 sites. So few sites make the known error itself unsure, and five of them are complex ions, which we calculated in salts of our own choice.", "The remaining notes are on the crystal's structure and ground state.", "In its magnetic order, a distortion strains the crystal by up to 0.7%, which is averaged out in the structure that is given."]}, "run_times": {"this_property": ["r²SCAN single point with electric field gradients (20 atoms, 714 k-points, spin-polarised): 4.3 min on 16 vCPUs (Intel Xeon).", "r²SCAN single point with electric field gradients on a coarser k-mesh as a check (20 atoms, 364 k-points, spin-polarised): 59 s on 16 vCPUs (Intel Xeon).", "r²SCAN single point (20 atoms, 364 k-points, spin-polarised): 61 s on 16 vCPUs (AMD EPYC).", "Together these used 1.7 vCPU-hours."]}}